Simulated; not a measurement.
{"material": "amorphous Sb₃₈Ge₂₇S₃₅", "nominal_atomic_percent": {"Ge": 27.0, "S": 35.0, "Sb": 38.0}, "how_its_cells_were_made": "A learned potential (a NEP) cooled 6 melts of about 100 atoms (starting temperature 1200 K) at 0.7 K/ps, under 0.3 GPa, and another, PET-MAD, annealed them. VASP, in r²SCAN+rVV10 without spin, then relaxed each glass's atoms and volume at 0 K. The melts were cooled under a load, which was chosen to bring six trial glasses near their measured densities. So fast a quench leaves more disorder than a real glass has, and the composition may really crystallise or unmix.", "cell": "Number 4 of 6. One cell's values scatter about the glass's.", "atoms_in_the_cell": {"Ge": 27, "S": 35, "Sb": 38}, "structure": {"method": "A learned potential's quench, last relaxed in r²SCAN+rVV10 by our DFT code.", "cubic_cell_side_angstrom": 13.993, "positions_angstrom": {"Ge": [[1.66, 7.08, 13.78], [7.95, 11.82, 1.98], [11.65, 4.38, 11.53], [0.56, 9.47, 7.33], [7.2, 8.42, 2.26], [12.3, 11.51, 5.03], [13.78, 3.36, 0.61], [11.58, 11.92, 8.84], [10.5, 9.23, 6.14], [2.56, 2.84, 4.33], [7.6, 4.92, 1.1], [0.52, 11.64, 6.18], [4.54, 2.45, 0.8], [12.62, 9.55, 8.8], [2.87, 3.5, 9.48], [9.87, 3.46, 10.02], [7.28, 9.58, 4.51], [2.44, 13.09, 13.17], [6.05, 10.71, 6.4], [0.92, 5.55, 11.8], [11.25, 4.87, 2.51], [6.87, 10.22, 8.75], [3.14, 1.41, 12.85], [5.76, 6.57, 1.33], [9.78, 6.1, 0.81], [8.1, 11.86, 11.12], [0.45, 1.37, 1.9]], "S": [[2.39, 9.14, 13.05], [11.19, 10.91, 11.8], [6.25, 12.95, 6.15], [4.89, 4.18, 8.23], [8.69, 11.24, 3.98], [9.41, 8.09, 1.91], [3.99, 12.23, 0.53], [7.83, 3.48, 2.81], [8.99, 10.56, 9.43], [13.29, 13.19, 7.45], [0.61, 3.77, 4.5], [2.72, 1.58, 2.43], [13.54, 7.44, 0.6], [11.22, 8.03, 7.82], [10.55, 11.49, 6.62], [10.54, 5.67, 4.52], [3.99, 11.61, 3.9], [6.62, 10.27, 1.06], [7.94, 3.63, 6.3], [11.35, 2.41, 6.71], [6.92, 13.77, 2.22], [8.49, 8.31, 5.97], [5.99, 11.71, 10.24], [2.88, 1.44, 6.05], [11.86, 13.01, 3.49], [1.74, 8.45, 3.87], [6.07, 7.27, 13.2], [4.45, 4.06, 4.53], [3.45, 4.37, 0.1], [9.66, 12.1, 0.62], [3.99, 9.88, 6.78], [2.92, 5.45, 10.62], [11.73, 9.42, 4.28], [7.16, 3.54, 13.39], [0.13, 11.7, 10.91]], "Sb": [[0.72, 3.09, 7.89], [0.82, 2.62, 12.25], [2.2, 6.38, 7.21], [13.16, 1.2, 4.22], [0.13, 7.53, 5.52], [9.18, 10.22, 13.06], [8.12, 5.29, 4.44], [10.59, 4.57, 7.74], [6.15, 6.32, 7.41], [2.33, 8.57, 9.15], [10.67, 6.82, 12.32], [8.54, 6.29, 10.4], [7.46, 2.3, 10.18], [5.92, 7.91, 9.75], [4.28, 7.7, 5.65], [3.26, 9.99, 1.23], [10.83, 2.23, 2.76], [0.62, 10.24, 2.46], [11.34, 2.57, 13.84], [5.22, 13.73, 4.02], [8.9, 0.4, 11.84], [13.89, 5.56, 2.28], [6.22, 5.22, 11.78], [5.18, 2.49, 6.35], [13.83, 7.97, 10.62], [2.59, 11.54, 10.98], [9.22, 1.55, 5.81], [13.08, 5.13, 9.15], [2.87, 13.42, 8.84], [4.28, 1.35, 10.44], [8.32, 0.29, 8.31], [12.81, 0.46, 12.45], [10.78, 0.87, 9.66], [0.32, 0.6, 9.32], [1.69, 12.53, 3.91], [13.41, 10.06, 12.65], [0.16, 13.04, 0.59], [3.1, 5.98, 1.92]]}}, "density": {"method": "The volume that VASP's r²SCAN+rVV10 gave after the learned potential's quench.", "known_error": "It was about 4% under the measured density in 32 chalcogenide glasses and films.", "g_per_cm3": 4.67}, "thermal_conductivity": {"method": "Calculated by the harmonic theory of Allen and Feldman, in r²SCAN+rVV10 without spin, by our plane-wave PAW DFT code. That relaxed the cell's atoms again at its volume, to 0.003 eV/Å, and found its force constants by perturbation theory, at 300 eV and Γ. They were interpolated to 4×4×4 wavevectors. The long-ranged forces of the Born charges are left out in this cell, where the filled and empty levels at that k-point, which may be a defect's, lie within 0.5 eV, and the levels there are smeared by 0.05 eV. A mode's diffusivity sums its couplings to the others by the heat flux, and we gave that sum's delta function a Gaussian's standard deviation of 0.45 meV, which is four spacings of the lower half of the modes. The modes have Bose–Einstein statistics, and the structure is frozen at every temperature. Anharmonicity, the long free paths of sound waves, any electrons' heat and a film's interfaces are left out.", "known_error": "It usually reads low, and it failed its check on changes. For about 35 chalcogenide glasses and films at room temperature, it gave a median of about 0.75 of the measured value, and 0.6 to 1.15 for eight in ten. Most bulk selenides read about 0.7, as did Ge₂Sb₂Te₅, the best-measured film, while one laboratory's films and two Te-rich glasses mostly read high. It followed the changes among bulk Ge–Ga–Se glasses, but among like tellurides it did worse than assuming none. Other temperatures are unchecked, and many such glasses soften or crystallise below 600 K.", "at_300_k_w_per_m_k": 0.166, "along_x_y_and_z_at_300_k_w_per_m_k": [0.149, 0.164, 0.186], "by_temperature_w_per_m_k": {"100 K": 0.149, "150 K": 0.159, "200 K": 0.163, "250 K": 0.165, "300 K": 0.166, "400 K": 0.168, "500 K": 0.168, "600 K": 0.168}}, "run_times": ["r²SCAN+rVV10 relaxation, perturbation theory and Allen–Feldman sums in our DFT code (100 atoms): 556 s on 16 vCPUs (AMD EPYC)."]}